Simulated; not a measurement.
{"formula": "Ag2HgSiTe3Se", "space_group": "Cm", "property": "effective masses", "method": {"name": "r²SCAN+rVV10 without spin–orbit coupling or phonons, as the bare bands' conductivity masses, averaged over each edge's carriers at 300 K", "program": "The DFT code and BoltzTraP2 26.3.1", "known_error": "In our tests against HSE06 with spin–orbit coupling, r²SCAN's mean masses were 8% off for the electrons of 12 semiconductors and 13% off for the holes of nine, which were mostly too light."}, "notes": ["A carrier's mass is the harmonic mean over directions.", "The distance to the next band is the least at one k-point, among the states within 0.1 eV of the edge.", "Spin–orbit coupling on its heavy atoms can change the masses markedly.", "The remaining notes are on the crystal's structure and ground state.", "r²SCAN+rVV10 puts Cu's and Ag's filled d levels too high, so such a compound's gap is typically 0.6 to 1.1 eV too narrow, and can close."], "caution": "The crystal's structure or ground state is in some doubt; see the notes after the results.", "structure": {"cell": {"a": 8.889, "b": 8.701, "c": 7.447, "beta": 125.55}, "sites": [["Ag", "4b", 0, 0.2259, 0], ["Hg", "2a", 0.4059, 0, 0.4877], ["Si", "2a", 0.9628, 0, 0.532], ["Te", "2a", 0.3158, 0, 0.7897], ["Te", "4b", 0.3719, 0.2748, 0.27], ["Se", "2a", 0.8376, 0, 0.7218]], "relaxed_in": "r²SCAN+rVV10", "starting_structure": "a calculated one from the Open Quantum Materials Database"}, "values": {"electron_mass_mₑ": 0.17, "electron_masses_by_direction_mₑ": {"along b": 0.1, "at 16° from c": 0.24, "at 16° from the normal to the bc plane": 0.26}, "electron_density_of_states_mass_mₑ": 0.22, "effective_density_of_conduction_states_at_300_K_per_cm3": 2.6e+18, "conduction_bottom_at": "Γ", "distance_to_the_next_conduction_band_eV": 1.03, "hole_mass_mₑ": 0.33, "hole_masses_by_direction_mₑ": {"along b": 0.15, "at 8° from the normal to the ab plane": 0.51, "at 8° from a": 2.8}, "hole_density_of_states_mass_mₑ": 0.55, "effective_density_of_valence_states_at_300_K_per_cm3": 1e+19, "valence_top_at": "Γ", "distance_to_the_next_valence_band_eV": 0.16}, "ground_state": {"method": "r²SCAN+rVV10", "program": "dft", "energy_above_hull_meV_per_atom": 45, "magnetic_order": "none"}, "notes_on_the_results": {"notes": ["The remaining notes are on the crystal's structure and ground state.", "The crystal's relaxation moved far from the starting structure."]}, "run_times": {"this_property": ["r²SCAN+rVV10 single point with band energies, 5 runs (8 atoms, 100 k-points): from 12 s (bands at 72 k-points) to 26 s (bands at 289 k-points) on 16 vCPUs (AMD EPYC), summing to 97 s.", "r²SCAN+rVV10 single point with band energies (8 atoms, 100 k-points, bands at 21 k-points): 24 s on 4 vCPUs (AMD EPYC).", "BoltzTraP2, band interpolation and Boltzmann transport (8 atoms, 3 bands, 607 irreducible k-points): 24 s on 4 vCPUs (AMD EPYC).", "Together these used 29 vCPU-minutes."]}}